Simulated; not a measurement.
{"formula": "Mo2P3", "space_group": "C2/m", "property": "relaxed structure and formation energy", "method": {"name": "r²SCAN", "program": "dft", "known_error": "On compounds other than oxides and halides in our tests, it missed measured formation enthalpies by 0.06 eV per atom and volumes by 1.6% on average. Its competing phases and elements may have used any of our builds. Put on one zero, their energies agreed within 0.13 meV per atom in nine of ten, but about one magnetic run in fifty ended in another state."}, "notes": ["A learned potential took the relaxation's first steps, and DFT finished it. No distortion of lower symmetry was looked for, except any that an order of spins or orbitals brings, so the crystal may be unstable against one.", "The hull is built from a list of measured and predicted phases of these elements, in the same method. Most of those were relaxed by a learned potential and then loosely by DFT, which in a few left the potential's cell as it was.", "In our tests the cohesive energies of 22 transition metals missed by 0.4 eV per atom on average, and a compound carries its elements' errors in proportion.", "The states at the Fermi level are averaged over about 0.1 eV.", "A label such as Mo1 counts that element's sites, in the structure's order.", "The formation energy is relative to bcc Mo and black P (measured enthalpies usually start from red P or else from white P, which lies higher)."], "structure": {"cell": {"a": 12.795, "b": 3.18, "c": 9.301, "beta": 124.77}, "sites": [["Mo", "4i", 0.1439, 0, 0.359], ["Mo", "4i", 0.2492, 0, 0.1319], ["P", "4i", 0.0912, 0, 0.8178], ["P", "4i", 0.3707, 0, 0.4572], ["P", "4i", 0.4022, 0, 0.8785]], "relaxed_in": "r²SCAN", "before_relaxation": {"source": "a calculated one from the Alexandria database", "space_group": "C2/m", "cell": {"a": 12.801, "b": 3.169, "c": 9.313, "beta": 124.57}, "sites": [["Mo", "4i", 0.1441, 0, 0.3586], ["Mo", "4i", 0.2495, 0, 0.1324], ["P", "4i", 0.0895, 0, 0.8172], ["P", "4i", 0.374, 0, 0.4576], ["P", "4i", 0.4025, 0, 0.879]]}}, "values": {"formation_energy_eV_per_atom": -0.537, "energy_above_hull_meV_per_atom": 81, "cohesive_energy_eV_per_atom": 4.82, "band_gap_eV": 0.0, "states_at_fermi_level_per_eV_per_atom": 0.3, "unenhanced_sommerfeld_coefficient_mJ_per_K2_per_mol_of_atoms": 0.71, "density_g_per_cm3": 6.09, "volume_Å3_per_atom": 15.54, "magnetic_order": "none", "dimensions_of_bonding": 3, "is_polar": false, "nearest_neighbours_Å": {"P–P": 2.22, "Mo–P": 2.41}, "neighbours": {"Mo1": "6 P (2 at 2.42, 1 at 2.47 and 3 at 2.50 Å) and 5 Mo (2 at 2.94, 1 at 3.09 and 2 at 3.18 Å) [MoP₆ octahedron, angles 79 to 107°]", "Mo2": "6 P at 2.41 to 2.49 Å and 5 Mo (2 at 2.93, 1 at 3.09 and 2 at 3.18 Å) [MoP₆ octahedron, angles 80 to 105°]", "P1": "4 Mo (2 at 2.41, 1 at 2.43 and 1 at 2.47 Å)", "P2": "4 Mo (2 at 2.42, 1 at 2.49 and 1 at 2.50 Å)", "P3": "1 P at 2.22 Å and 4 Mo (2 at 2.46 and 2 at 2.50 Å)"}, "lowest_mixture_of_other_formulas": [{"formula": "MoP2", "space_group": "Cmc2_1", "share_of_atoms": 0.6, "formation_energy_eV_per_atom": -0.559, "structure_is_from": "the Materials Project"}, {"formula": "MoP", "space_group": "P-6m2", "share_of_atoms": 0.4, "formation_energy_eV_per_atom": -0.709, "structure_is_from": "the Materials Project"}], "energy_above_that_mixture_meV_per_atom": 81}, "notes_on_the_results": {"notes": ["Through its 6 P, each Mo shares a face with 1 Mo, edges with 4 Mo, and corners with 7 Mo (Mo–P–Mo 126 to 135°).", "Another structure of this formula, one from OQMD in space group P-6m2, lies 71 meV per atom below the crystal. That structure has a formation energy of −0.609 eV per atom and 15.6 Å³ per atom, and is listed with 5 atoms in its primitive cell. On its own mesh of k-points, that structure's gap is zero in r²SCAN.", "No lower state came from starting with parallel spins."]}, "run_times": {"relaxation_and_ground_state": ["The learned potential PET-MAD, first guess at the structure, which DFT may not use (10 atoms): 14 s on 4 vCPUs (Intel Xeon).", "r²SCAN single point, 2 runs (10 atoms): 8 s (216 k-points, light settings) and 10 s (60 k-points, spin-polarised) on 4 vCPUs (Intel Xeon).", "r²SCAN single point, 3 runs (10 atoms): from 4 s (216 k-points, spin-polarised, light settings) to 23 s (640 k-points) on 16 vCPUs, summing to 46 s.", "r²SCAN relaxation (10 atoms, 240 k-points, 8 steps): 17 s on 16 vCPUs (Intel Xeon).", "r²SCAN single point with band energies (10 atoms, 300 k-points, bands at 420 k-points): 7 s on 16 vCPUs (AMD EPYC).", "Together these used 21 vCPU-minutes."]}}